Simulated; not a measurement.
{"formula": "HfZr2Ni9", "space_group": "P4/mmm", "property": "optical response and colour of a metal", "method": {"name": "r²SCAN", "program": "dft", "known_error": "In our tests on 21 metals, its reflectance near 633 nm missed the measured one by 4 percentage points in the median, but by 19 to 28 in copper, TiN and AuAl₂, and in an earlier test by 38 in VN."}, "notes": ["The spectrum is that of independent particles, without local fields or spin–orbit coupling. The free electrons' damping isn't calculated, but taken as 0.1 eV. The transitions between bands are smeared by 0.1 eV, and their lifetimes, which would smooth peaks and dips, are left out.", "A reflectance is a flat surface's at normal incidence, and the colour is that of its mirror reflection in daylight. They and ε are means over polarisations. The film is free-standing and has that mean ε, and the sunlight is AM1.5G. The sphere is far smaller than the wavelength, and a value for a range is a mean over photon energy. The dip is the lowest clear local minimum from 390 to 750 nm, and its place is only rough.", "The lowest plasmon is taken as the first energy at which ε₁ rises through zero with an ε₂ under 2, or under 5 if that zero is sharp. The strongest peak of energy loss can lie far higher. Over 8 eV ε₁ often grazes zero, so the plasmon can be many eV wide, and another zero could have counted. Its energy hasn't been tested against measurement."], "structure": {"cell": {"a": 3.708, "c": 11.138}, "sites": [["Hf", "1a", 0, 0, 0], ["Zr", "2g", 0, 0, 0.3328], ["Ni", "1c", 0.5, 0.5, 0], ["Ni", "2e", 0, 0.5, 0.5], ["Ni", "2h", 0.5, 0.5, 0.3327], ["Ni", "4i", 0, 0.5, 0.1656]], "relaxed_in": "r²SCAN", "starting_structure": "a calculated one from the Alexandria database"}, "values": {"unscreened_plasma_energy_of_free_electrons_eV": 2.22, "least_unscreened_plasma_energy_over_polarisations_eV": 2.15, "polarisation_of_plasmon_and_onset": "none, as they are those of the mean ε", "lowest_plasmon_eV": 15.27, "interband_onset_eV": null, "reflectance_percent": {"450 nm": 60, "550 nm": 68, "633 nm": 61, "650 nm": 61}, "permittivity_at_633_nm": {"ε1": 18, "ε2": 43}, "dip_in_reflectance": {"wavelength_nm": 480, "reflectance_percent": 59}, "interband_ε2": {"0.5 eV": 7.3, "0.75 eV": 16, "1 eV": 15, "1.25 eV": 19, "1.5 eV": 43, "2 eV": 45, "3 eV": 27, "5 eV": 7.6}, "colour_CIELAB": {"L*": 84, "a*": -3, "b*": 4, "C*": 5}, "sunlight_absorbed_by_an_opaque_piece_percent": 40, "daylight_through_a_10_nm_film_percent": 9, "width_of_hyperbolic_range_eV": 0.0, "absorption_of_a_small_sphere_in_water_um2_per_um3": {"400 to 700 nm": 7.7, "700 to 1350 nm": 1.5}, "mean_interband_ε2_from_800_to_2500_nm": 20}, "ground_state": {"method": "r²SCAN", "program": "dft", "energy_above_hull_meV_per_atom": 44, "magnetic_order": "none"}, "notes_on_the_results": {"notes": ["The free electrons' plasma energy is 2.22 eV (2.3 across c and 2.1 along c). The mean ε₁ first rises through zero at 0.35 eV, but with an ε₂ of 16 that is too damped to count as a plasmon. The lowest zero that is sharp, or has little loss, is the plasmon at 15.27 eV.", "Up to 8 eV, the mean ε₂ of the transitions between bands has a local peak of 51 at 1.7 eV. It is already over 1 at 0.3 eV, the lowest energy that is looked at, so no onset is given. A clear window, in which it stays under 1 just above the plasmon, is looked for only where the plasmon lies under 5 eV.", "The absorption of a small sphere of it in water has no strong, clear peak between 0.5 and 5 eV, but rises to 68 μm² per μm³ by 5 eV. The sphere's plasmon needs ε₁ near −3.5 and a small ε₂.", "The remaining notes are on the crystal's structure and ground state.", "Spin–orbit coupling takes the ground state's density of states at the Fermi level from 0.25 to 0.11 per eV per atom."]}, "run_times": {"this_property": ["r²SCAN single point with independent-particle optics (12 atoms, 392 k-points, 217 bands, k·p interpolation between the k-points): 11 min on 4 vCPUs (Intel Xeon)."]}}